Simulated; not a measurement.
{"formula": "Fr2YCuCl6", "space_group": "Fm-3m", "property": "effective masses", "method": {"name": "r²SCAN+rVV10 without spin–orbit coupling or phonons, as the bare bands' conductivity masses, averaged over each edge's carriers at 300 K", "program": "The DFT code and BoltzTraP2 26.3.1", "known_error": "We have no test on bands as narrow as its electrons', whose masses depend strongly on the functional, and whose real carriers often hop as small polarons, while in our tests the holes' masses of nine semiconductors were 13% off HSE06's."}, "notes": ["The distance to the next band is the least at one k-point, among the states within 0.1 eV of the edge.", "Spin–orbit coupling on its heavy atoms can change the masses markedly.", "Spin–orbit coupling splits a degenerate valence top, and in our tests on nine cubic crystals made the holes' density-of-states mass 1.8 times lighter.", "The remaining notes are on the crystal's structure and ground state.", "Nearly all the compounds of Fr from which the hull is built are copies of like elements' compounds, so a missing competing phase is likelier than usual.", "r²SCAN binds monovalent Cu in halides too weakly against divalent Cu and the metal, by 0.3 to 0.5 eV for each Cu atom in our tests against measurement. So it makes the real CuCl, CuBr and CuI unstable, and halides with less Cu too stable.", "r²SCAN+rVV10 puts Cu's and Ag's filled d levels too high, so such a compound's gap is typically 1 to 2 eV too narrow, and can close."], "structure": {"cell": {"a": 10.385}, "sites": [["Fr", "8c", 0.25, 0.25, 0.25], ["Y", "4a", 0, 0, 0], ["Cu", "4b", 0.5, 0.5, 0.5], ["Cl", "24e", 0.254, 0, 0]], "relaxed_in": "r²SCAN+rVV10", "starting_structure": "a guess, made by putting other elements into another crystal's structure, with its cell estimated from like compounds, by learned potentials and a fit to DFT's volumes"}, "values": {"electron_mass_mₑ": 3.0, "electron_density_of_states_mass_mₑ": 6.1, "effective_density_of_conduction_states_at_300_K_per_cm3": 3.8e+20, "conduction_bottom_at": "Γ", "distance_to_the_next_conduction_band_eV": 0.0, "hole_mass_mₑ": 3.0, "hole_density_of_states_mass_mₑ": 15, "effective_density_of_valence_states_at_300_K_per_cm3": 1.5e+21, "valence_top_at": "L", "distance_to_the_next_valence_band_eV": 0.0}, "ground_state": {"method": "r²SCAN+rVV10", "program": "dft", "energy_above_hull_meV_per_atom": 19, "magnetic_order": "none"}, "notes_on_the_results": {"notes": ["Three bands meet at the conduction bottom, to within 5 meV.", "Two bands meet at the valence top, to within 5 meV."]}, "run_times": {"this_property": ["r²SCAN+rVV10 single point with band energies, 2 runs (10 atoms, 3×3×3 k-mesh): 17 s (bands at 1 k-point) and 22 s (bands at 16 k-points) on 4 vCPUs (Intel Xeon).", "r²SCAN+rVV10 single point with band energies, 4 runs (10 atoms, 3×3×3 k-mesh): from 25 s (bands at 247 k-points) to 34 s (bands at 320 k-points) on 16 vCPUs (Intel Xeon), summing to 2.0 min.", "BoltzTraP2, band interpolation and Boltzmann transport (10 atoms, 6 bands, 319 irreducible k-points): 5 s on 4 vCPUs (Intel Xeon).", "Together these used 34 vCPU-minutes."]}}